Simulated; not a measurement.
{"material": "amorphous Ta₃₇La₃₆Hf₂₇ oxide", "nominal_atomic_percent": {"Hf": 8.99, "La": 11.98, "O": 66.72, "Ta": 12.31}, "how_its_cells_were_made": "The learned potential PET-MAD-S 1.6 cooled 6 melts of about 99 atoms (starting temperature 4400 to 4500 K) at 97 to 99 K/ps, with its pressure corrected to DFT's, to 45% of their starting temperature, and then to 300 K in a few ps. VASP, in r²SCAN+rVV10 without spin, then relaxed each glass's atoms and volume at 0 K. Springs kept the hot anions from pairing. So fast a quench leaves more disorder than a real glass has, and the composition may really crystallise or unmix.", "cell": "Number 3 of 6. One cell's values scatter about the glass's.", "atoms_in_the_cell": {"Hf": 9, "La": 12, "O": 66, "Ta": 12}, "structure": {"method": "A learned potential's quench, last relaxed in r²SCAN+rVV10 by our DFT code.", "cubic_cell_side_angstrom": 11.09, "positions_angstrom": {"Hf": [[6.37, 6.62, 3.51], [7.88, 9.65, 2.81], [6.73, 3.56, 5.96], [4.31, 8.93, 3.92], [10.36, 10.31, 0.57], [4.05, 2.54, 10.97], [1.19, 2.55, 4.76], [6.31, 7.31, 6.66], [1.64, 1.23, 1.79]], "La": [[4.65, 1.43, 4.3], [0.53, 10.4, 4.64], [7.31, 10.57, 6.0], [4.32, 6.48, 0.61], [1.02, 4.56, 2.3], [8.96, 2.04, 3.5], [2.3, 9.17, 10.04], [10.18, 3.75, 6.89], [3.31, 4.27, 7.88], [8.82, 6.63, 0.78], [1.42, 7.55, 6.65], [9.52, 7.17, 4.65]], "O": [[2.38, 2.99, 0.93], [8.99, 0.52, 1.58], [7.36, 0.32, 3.82], [2.63, 8.88, 2.68], [6.86, 10.56, 1.06], [6.22, 1.72, 6.21], [0.88, 7.43, 9.05], [9.33, 9.61, 4.17], [0.01, 1.74, 8.63], [9.84, 6.29, 9.68], [5.17, 3.69, 9.36], [0.16, 1.49, 0.28], [4.87, 10.43, 5.27], [8.9, 2.69, 10.26], [0.54, 8.63, 0.8], [5.79, 1.12, 10.7], [10.92, 4.51, 0.22], [5.1, 7.7, 2.35], [0.4, 10.77, 2.2], [10.47, 8.85, 7.12], [0.31, 2.45, 2.78], [2.79, 2.31, 9.28], [9.29, 8.95, 9.26], [7.58, 4.06, 7.81], [2.24, 0.98, 3.73], [7.54, 2.65, 1.34], [0.56, 4.28, 8.95], [8.07, 7.51, 2.87], [8.13, 8.18, 6.52], [7.53, 6.7, 8.27], [2.75, 9.22, 5.47], [6.45, 3.09, 3.88], [2.43, 6.27, 3.28], [0.56, 8.06, 4.22], [2.75, 5.63, 9.7], [10.7, 1.39, 5.16], [4.48, 9.13, 0.02], [9.0, 0.29, 7.37], [3.22, 10.89, 8.63], [0.13, 4.22, 4.79], [0.42, 10.44, 9.9], [10.25, 6.23, 6.87], [6.63, 5.94, 10.64], [4.71, 4.17, 5.77], [4.84, 4.24, 0.7], [3.1, 8.47, 7.9], [8.99, 9.0, 1.14], [8.96, 0.13, 10.13], [6.48, 8.71, 4.28], [7.09, 5.92, 5.31], [5.22, 5.96, 7.89], [7.28, 5.23, 2.16], [4.95, 5.11, 3.12], [4.71, 10.52, 2.67], [1.62, 2.76, 6.78], [10.65, 6.48, 2.44], [5.57, 9.15, 7.26], [2.8, 3.63, 3.95], [2.46, 5.58, 6.11], [8.6, 3.38, 5.35], [0.83, 10.79, 7.29], [1.77, 6.45, 0.76], [3.11, 0.8, 6.43], [4.67, 7.04, 5.01], [3.2, 0.51, 0.46], [4.91, 2.05, 1.89]], "Ta": [[10.72, 2.83, 10.23], [7.79, 1.06, 0.17], [1.92, 1.19, 7.94], [3.58, 5.27, 4.58], [0.88, 5.84, 10.07], [3.82, 9.99, 6.94], [6.07, 3.67, 2.12], [6.45, 5.06, 9.0], [10.22, 10.46, 8.35], [4.93, 10.73, 0.83], [1.18, 7.72, 2.37], [9.33, 7.42, 8.13]]}}, "density": {"method": "The volume that VASP's r²SCAN+rVV10 gave after the learned potential's quench.", "known_error": "It was 4% from the measured density (root mean square) in 45 oxide glasses and dense films.", "g_per_cm3": 7.92}, "thermal_conductivity": {"method": "Calculated by the harmonic theory of Allen and Feldman, in r²SCAN+rVV10 without spin, by our plane-wave PAW DFT code. That relaxed the cell's atoms again at its volume, to 0.003 eV/Å, and found its force constants by perturbation theory, at 500 eV and Γ. They were interpolated to 4×4×4 wavevectors, with the long-ranged forces of the Born charges. A mode's diffusivity sums its couplings to the others by the heat flux, and we gave that sum's delta function a Gaussian's standard deviation of 1.1 meV, which is four spacings of the lower half of the modes. The modes have Bose–Einstein statistics, and the structure is frozen at every temperature. Anharmonicity, the long free paths of sound waves, any electrons' heat and a film's interfaces are left out.", "known_error": "It usually reads low, and it failed its check on films. For about 55 bulk oxide glasses at room temperature, it gave a median 0.8 of the measured value, and 0.65 to 1.1 for eight in ten. About a quarter of those were measured as diffusivities, which we multiplied by our own heat capacities. For 19 oxide and nitride films the median was 0.8 too, but that range was 0.5 to 1.6, and it predicted the changes between one laboratory's films no better than assuming none. In–Zn and In–Ga–Zn oxides read 0.45 to 0.75, and no oxide of Hf or Zr could be checked. Other temperatures are nearly unchecked, and the cold values can be much lower still, as Si₃N₄'s was at 100 K.", "at_300_k_w_per_m_k": 0.718, "along_x_y_and_z_at_300_k_w_per_m_k": [0.727, 0.748, 0.679], "by_temperature_w_per_m_k": {"100 K": 0.369, "150 K": 0.498, "200 K": 0.596, "250 K": 0.667, "300 K": 0.718, "400 K": 0.781, "500 K": 0.815, "600 K": 0.836}}, "dielectric_response": {"method": "Perturbation theory in r²SCAN+rVV10 by our DFT code, on a shifted 2×2×2 mesh, with the ions' part from the harmonic modes at Γ. One soft mode can dominate that part in a cell.", "known_error": "These weren't themselves checked against measurements. In 356 oxide cells both constants were a median 2% above those of a method in VASP, whose static constant erred by about 25% against measured oxides. That one was 1.6 to 1.8 times too high for five of nine films with much La or Zr, and only 0.4 to 0.6 of the four highest measured constants, those of Nb₂O₅, SrTa₂O₆, LaLuO₃ and a bismuth borate.", "electronic_dielectric_constant": 4.37, "static_dielectric_constant": 22.0, "mean_born_charges_e": {"Hf": 4.92, "La": 4.29, "O": -2.51, "Ta": 5.8}}, "run_times": ["r²SCAN+rVV10 relaxation, perturbation theory with a field and Allen–Feldman sums in our DFT code (99 atoms): 724 s on 16 vCPUs (AMD EPYC)."]}